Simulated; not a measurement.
{"formula": "MnRhCuSn", "space_group": "F-43m", "property": "optical response and colour of a metal", "method": {"name": "r²SCAN", "program": "dft", "known_error": "In our tests on 21 metals, its reflectance near 633 nm missed the measured one by 4 percentage points in the median, but by 19 to 28 in copper, TiN and AuAl₂, and in an earlier test by 38 in VN."}, "notes": ["The spectrum is that of independent particles, without local fields or spin–orbit coupling. The free electrons' damping isn't calculated, but taken as 0.1 eV. The transitions between bands are smeared by 0.1 eV, and their lifetimes, which would smooth peaks and dips, are left out.", "A reflectance is a flat surface's at normal incidence, and the colour is that of its mirror reflection in daylight. They and ε are means over polarisations. The film is free-standing and has that mean ε, and the sunlight is AM1.5G. The sphere is far smaller than the wavelength, and a value for a range is a mean over photon energy. The dip is the lowest clear local minimum from 390 to 750 nm, and its place is only rough.", "r²SCAN puts the filled d bands of Cu too high, so any transitions from them begin too low, in a true metal by some tenths of an eV. These are the figures of the magnetic order that is given, and can change much with that order. The plasma energy and colour can be far off if the moments are false.", "The lowest plasmon is taken as the first energy at which ε₁ rises through zero with an ε₂ under 2, or under 5 if that zero is sharp. The strongest peak of energy loss can lie far higher. Over 8 eV ε₁ often grazes zero, so the plasmon can be many eV wide, and another zero could have counted. Its energy hasn't been tested against measurement.", "The remaining notes are on the crystal's structure and ground state.", "r²SCAN can give a metal moments that are too large, or that the real one lacks, and can choose the wrong order."], "values": {"unscreened_plasma_energy_of_free_electrons_eV": 6.23, "lowest_plasmon_eV": 13.95, "interband_onset_eV": null, "reflectance_percent": {"450 nm": 45, "550 nm": 43, "633 nm": 47, "650 nm": 46}, "permittivity_at_633_nm": {"ε1": 0.88, "ε2": 14}, "dip_in_reflectance": {"wavelength_nm": 510, "reflectance_percent": 39}, "interband_ε2": {"0.5 eV": 30, "0.75 eV": 15, "1 eV": 6.0, "1.25 eV": 5.4, "1.5 eV": 8.9, "2 eV": 14, "3 eV": 9.9, "5 eV": 8.1}, "colour_CIELAB": {"L*": 72, "a*": 5, "b*": 0, "C*": 5}, "sunlight_absorbed_by_an_opaque_piece_percent": 43, "daylight_through_a_10_nm_film_percent": 36, "absorption_of_a_small_sphere_in_water_um2_per_um3": {"400 to 700 nm": 18, "700 to 1350 nm": 9.7}, "mean_interband_ε2_from_800_to_2500_nm": 11}, "structure": {"cell": {"a": 6.23}, "sites": [["Mn", "4a", 0, 0, 0], ["Rh", "4c", 0.25, 0.25, 0.25], ["Cu", "4d", 0.75, 0.75, 0.75], ["Sn", "4b", 0.5, 0.5, 0.5]], "relaxed_in": "r²SCAN", "starting_structure": "a calculated one from the Open Quantum Materials Database"}, "ground_state": {"method": "r²SCAN", "program": "dft", "energy_above_hull_meV_per_atom": 63, "magnetic_order": "ferromagnetic"}, "notes_on_the_results": {"notes": ["The mean ε₁ first rises through zero at 1.60 eV, but with an ε₂ of 11 that is too damped to count as a plasmon. The lowest zero that is sharp, or has little loss, is the plasmon at 13.95 eV.", "Up to 8 eV, the mean ε₂ of the transitions between bands has local peaks of 14 at 2.0 eV and 13 at 4.1 eV. It is already over 1 at 0.3 eV, the lowest energy that is looked at, so no onset is given. A clear window, in which it stays under 1 just above the plasmon, is looked for only where the plasmon lies under 5 eV.", "Between 0.5 and 5 eV, a small sphere of it in water absorbs with its most prominent peak at 1.42 eV, where its cross-section for each volume is 16 μm² per μm³ and ε is −4.2 + 9.4i. By 5 eV that cross-section has risen further, to 59. The sphere's plasmon needs ε₁ near −3.5 and a small ε₂."]}, "run_times": {"this_property": ["r²SCAN single point with independent-particle optics (4 atoms, 16×16×16 k-mesh, 66 bands, k·p interpolation between the k-points, spin-polarised): 2.1 min on 4 vCPUs (Intel Xeon)."]}}